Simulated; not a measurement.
{"formula": "TlI", "space_group": "Cmcm", "property": "surface energy and band edges", "of": {"face": "(0 0 1)", "termination": "half a plane of TlI, with TlI at 2.59 Å beneath it as cut"}, "method": {"name": "r²SCAN+rVV10 on a slab, with HSE06 for the band edges that are marked so", "program": "dft", "known_error": "In our tests on ten faces, ionisation energies were on average 0.4 eV off in HSE06 and 0.8 in r²SCAN, and up to 1.1 and 1.7 too low (MgO), and seven faces' affinities 0.3 and 0.4 eV off on average, and up to 0.9 and 1.2; the surface energy is untested."}, "notes": ["The cut leaves half of one plane on each side, and a face that ends in a whole plane can have very different values.", "The slab is bare and stoichiometric. A learned potential (PET-OMat) chose its cut and starting positions, from which r²SCAN+rVV10 relaxed it, with its middle held. A reconstruction may have been missed.", "The remaining notes are on the crystal's structure and ground state.", "Without spin–orbit coupling, the gap in r²SCAN+rVV10 of a halide of Tl or Pb is typically about 10% too narrow.", "With spin–orbit coupling a gap in r²SCAN+rVV10 is usually too narrow, so it needn't be nearer the real one than the gap without."], "values": {"surface_energy_J_per_m2": 0.29, "ionisation_energy_eV": 5.66, "electron_affinity_eV": 3.26, "ionisation_energy_hse06_eV": 5.79, "electron_affinity_hse06_eV": 3.17, "gap_at_face_eV": 2.4, "tensile_surface_stress_averaged_over_directions_N_per_m": 0.1, "outer_atoms_move_out_from_slab_middle_A": {"Tl": -0.22, "I": -0.05}}, "measured": ["Measured on TlI (Cmcm): electron affinity 3 eV (p-type).", "Measured on TlI (Cmcm): ionisation energy 5.6 eV (photoelectric emission).", "Measured on TlI (Cmcm): ionisation energy 5.6 eV (p-type)."], "structure": {"cell": {"a": 4.598, "b": 12.843, "c": 5.174}, "sites": [["Tl", "4c", 0, 0.1041, 0.25], ["I", "4c", 0, 0.3625, 0.25]], "relaxed_in": "r²SCAN+rVV10", "starting_structure": "a measured one from the Crystallography Open Database", "slab": {"atoms": 32, "thickness_A": 20.7, "surface_cell": {"a": 6.82, "b": 9.2, "gamma": 70.3}}}, "ground_state": {"method": "r²SCAN+rVV10", "program": "dft", "energy_above_hull_meV_per_atom": 0, "magnetic_order": "none"}, "notes_on_the_results": {"notes": ["The cut breaks 13.5 Tl–I (3.49 Å) bonds per nm², besides 3.4 Tl–I (3.86 Å) and 3.4 Tl–Tl (3.72 Å) contacts, for the two new faces together.", "The values leave out spin–orbit coupling, which takes the crystal's gap from 2.40 to 1.87 eV, and can move both band edges.", "Another cut of this face gives 0.27 J/m²."]}, "run_times": {"this_property": ["The learned potential PET-OMat, first guess at the structure, which DFT may not use (4 atoms): 9 s on 4 vCPUs (AMD EPYC).", "The learned potential PET-OMat, screening and relaxations of candidate slabs, 3 runs (at most 128 atoms): from 20 s (1 face) to 62 s (12 faces) on 16 vCPUs (Intel Xeon), summing to 1.7 min.", "r²SCAN+rVV10 relaxation in a fixed cell (8 atoms, 16 k-points, cell with vacuum, 3 steps): 16 s on 4 vCPUs (Intel Xeon).", "r²SCAN+rVV10 relaxation in a fixed cell, 9 runs (cell with vacuum): from 6 s (12 atoms, 16 k-points, 5 steps) to 48 s (32 atoms, 6 k-points, 4 steps) on 16 vCPUs, summing to 4.2 min.", "r²SCAN+rVV10 single point, 13 runs: from 5 s (4 atoms, 75 k-points) to 50 s (24 atoms, 4 k-points, cell with vacuum) on 4 vCPUs (Intel Xeon), summing to 4.4 min.", "r²SCAN+rVV10 single point, 6 runs (9 k-points, cell with vacuum): from 13 s (20 atoms) to 38 s (32 atoms) on 16 vCPUs (Intel Xeon), summing to 2.3 min.", "r²SCAN+rVV10 single point with band energies, 5 runs (cell with vacuum): from 14 s (12 atoms, 20 k-points, bands at 28 k-points) to 75 s (32 atoms, 9 k-points, bands at 17 k-points) on 16 vCPUs (Intel Xeon), summing to 4.1 min.", "r²SCAN+rVV10 single point with band energies, 2 runs (4 atoms, bands at 1 k-point): 5 s (48 k-points) and 8 s (75 k-points) on 4 vCPUs (Intel Xeon).", "HSE06 single point with band energies (4 atoms, 75 k-points, bands at 7 k-points): 17 s on 16 vCPUs (Intel Xeon).", "HSE06 single point, 5 runs (cell with vacuum): from 12 s (8 atoms, 9 k-points) to 54 s (24 atoms, 4 k-points) on 16 vCPUs (Intel Xeon), summing to 2.9 min.", "Together these used 4.5 vCPU-hours.", "These runs were for 5 cuts of its faces together."]}}